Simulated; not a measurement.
{"formula": "ZnAlSbTe", "space_group": "R3m", "property": "infrared spectrum", "method": {"name": "r²SCAN+rVV10, from the harmonic vibrations at Γ and the Born charges, with the response to a field in r²SCAN", "program": "dft", "known_error": "In our tests of r²SCAN on 200 measured infrared and Raman lines of 41 crystals, half of the frequencies were within 1.6% and nine in ten within 7%, soft ones worst, but no intensity was compared with a measurement."}, "notes": ["By symmetry, the optical modes are 3A1 + 3E, seen in both Raman and infrared spectra.", "The lines are at their harmonic, transverse frequencies. Stability away from Γ wasn't calculated. Intensities are areas, averaged over directions and for a mole of the formula as it's written. A relative one has the largest as 100. Brackets give the direction of the field that is absorbed. Only the main shares of the kinetic energy are given. A line with no motion named may still stretch bonds.", "The values leave out spin–orbit coupling.", "The remaining notes are on the crystal's structure and ground state.", "The gap in r²SCAN+rVV10 is typically 20 to 30% too narrow, by our tests.", "With spin–orbit coupling a gap in r²SCAN+rVV10 is usually too narrow, so it needn't be nearer the real one than the gap without."], "structure": {"cell": {"a": 4.33, "c": 21.199}, "sites": [["Zn", "3a", 0, 0, 0], ["Al", "3a", 0, 0, 0.4969], ["Sb", "3a", 0, 0, 0.1229], ["Te", "3a", 0, 0, 0.6226]], "relaxed_in": "r²SCAN+rVV10", "starting_structure": "a calculated one from the Alexandria database"}, "values": {"infrared_active_lines": 6, "strongest_line_cm-1": 324, "its_intensity_km_per_mol": 334, "total_intensity_km_per_mol": 781, "highest_polar_longitudinal_frequency_cm-1": 337, "lines": [{"frequency_cm-1": 46, "symmetry": "E (⊥ c)", "relative_intensity": 0, "raman_active": true, "kinetic_energy": "Sb 46%, Te 26%, Zn 18%"}, {"frequency_cm-1": 143, "symmetry": "A1 (∥ c)", "relative_intensity": 5, "raman_active": true, "kinetic_energy": "Te 57%, Sb 31%"}, {"frequency_cm-1": 165, "symmetry": "E (⊥ c)", "relative_intensity": 48, "raman_active": true, "kinetic_energy": "Zn 63%, Te 37%"}, {"frequency_cm-1": 197, "symmetry": "A1 (∥ c)", "relative_intensity": 21, "raman_active": true, "kinetic_energy": "Zn 69%, Sb 31%", "motion": "stretches Zn–Sb"}, {"frequency_cm-1": 312, "symmetry": "A1 (∥ c)", "relative_intensity": 59, "raman_active": true, "kinetic_energy": "Al 91%"}, {"frequency_cm-1": 324, "symmetry": "E (⊥ c)", "relative_intensity": 100, "raman_active": true, "kinetic_energy": "Al 82%, Sb 18%", "motion": "stretches Al–Sb"}]}, "ground_state": {"method": "r²SCAN+rVV10", "program": "dft", "energy_above_hull_meV_per_atom": 9, "magnetic_order": "none"}, "notes_on_the_results": {"notes": ["The Born charges, as means over directions and each element's atoms, are 1.95 for Zn, 1.98 for Al, −1.80 for Sb and −2.13 for Te."]}, "run_times": {"this_property": ["r²SCAN+rVV10 finite-difference Γ-point phonons with their ground state (4 atoms, 196 k-points): 81 s on 16 vCPUs (AMD EPYC).", "r²SCAN DFPT permittivity and Born charges with their ground state (4 atoms, 196 k-points, 1,344-point k-mesh for the field's response in a reduced basis): 2.2 min on 16 vCPUs (AMD EPYC).", "Together these used 57 vCPU-minutes."]}}